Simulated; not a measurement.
{"formula": "Mn3Pd3Pt2", "space_group": "Cmmm", "property": "Bader charges", "method": {"name": "r²SCAN, with Bader's analysis of the density", "program": "our DFT code", "known_error": "In our tests on over 100 crystals, our DFT code's and VASP's mean charges of an element differed by 0.01 e in the median, and by about 0.3 e at most, in perchlorates, where our DFT code's match a calculation with all the electrons."}, "notes": ["Sites are numbered by element in the order of the structure's list, and are given only where an element's atoms differ by 0.05 e or more.", "A Bader charge is not an oxidation state: in a salt it's usually smaller, and in an alloy it also counts how the atoms share the space.", "Our own script averages the atoms' charges, and gives any maximum of the density on a bond between two like atoms of a non-metal or metalloid to those atoms.", "Electrons between the atoms, as in an electride, count as an atom's unless the density has a maximum there.", "The values leave out spin–orbit coupling.", "The remaining notes are on the crystal's structure and ground state.", "r²SCAN can give a metal moments that are too large, or that the real one lacks, and can choose the wrong order.", "r²SCAN's large moments on Mn made several metals' volumes over 5% too large in our tests."], "structure": {"cell": {"a": 7.549, "b": 7.931, "c": 3.957}, "sites": [["Mn", "2a", 0, 0, 0], ["Mn", "4j", 0, 0.2628, 0.5], ["Pd", "2b", 0.5, 0, 0], ["Pd", "4h", 0.2359, 0, 0.5], ["Pt", "4e", 0.25, 0.25, 0]], "relaxed_in": "r²SCAN", "starting_structure": "a calculated one from the Open Quantum Materials Database"}, "values": {"mean_charges_e": {"Mn": 0.94, "Pd": -0.38, "Pt": -0.85}, "charges_of_unlike_sites_e": {"Mn1": 0.91, "Mn2": 0.96, "Pd1": -0.26, "Pd2": -0.43}, "mean_basin_volumes_Å3": {"Mn": 10.7, "Pd": 16.0, "Pt": 19.2}}, "ground_state": {"method": "r²SCAN", "program": "our DFT code", "energy_above_hull_meV_per_atom": 8, "magnetic_order": "ferrimagnetic"}, "run_times": {"this_property": ["Our DFT code, r²SCAN single point with Bader charges (8 atoms, 800 k-points, spin-polarised): 51 s on 16 vCPUs (Intel Xeon)."]}}